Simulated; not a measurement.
{"formula": "Rb3BaMn2F9", "space_group": "P-3m1", "property": "band gap", "method": {"name": "HSE06, without phonons or spin–orbit coupling", "program": "dft"}, "notes": ["Excitations within a partly filled d shell can absorb light far below this gap.", "The remaining notes are on the crystal's structure and ground state.", "r²SCAN+U can choose the wrong magnetic order, or give one to a crystal that really has none."], "structure": {"cell": {"a": 6.164, "c": 8.326}, "sites": [["Rb", "1a", 0, 0, 0], ["Rb", "2d", "1/3", "2/3", 0.2704], ["Ba", "1b", 0, 0, 0.5], ["Mn", "2d", "1/3", "2/3", 0.85], ["F", "3e", 0.5, 0, 0], ["F", "6i", 0.1734, 0.8266, 0.7076]], "relaxed_in": "r²SCAN+U (U = 1.7 eV on Mn)", "starting_structure": "a calculated one from the Alexandria database"}, "values": {"band_gap_eV": 4.72, "gap_type": "indirect, but nearly direct", "valence_top_at": "H", "conduction_bottom_at": "Γ", "least_direct_gap_eV": 4.75, "least_direct_gap_at": "Γ", "sizes_of_the_largest_moments_within_atomic_spheres_μB": {"Mn": 4.23}}, "ground_state": {"method": "r²SCAN+U", "program": "dft", "energy_above_hull_meV_per_atom": 61, "band_gap_eV": 3.74, "magnetic_order": "antiferromagnetic"}, "notes_on_the_results": {"on_the_method": {"known_error": "We have no test on such salts of divalent manganese, and in our tests on ten ionic halides without moments, to which it gave 4 to 6 eV, HSE06 was 1.1 to 2.6 eV narrower than the measured band gap."}}, "run_times": {"this_property": ["HSE06 single point with band energies (15 atoms, 18 k-points, bands at 2 k-points, spin-polarised): 57 s on 16 vCPUs (Intel Xeon)."]}}